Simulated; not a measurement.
{"material": "amorphous SiSnO₄ on Ge", "family": "amorphous insulators on silicon, germanium and other cubic channels", "design": {"channel": "Ge", "host": "Si", "guest": "Sn", "share": 0.5, "nitrogen": 0}, "what": "band alignment of amorphous SiSnO₄ and Ge(001), as the mean of 10 stacks", "method": "A stack is periodic, with two abrupt interfaces on Ge(001), and has no native oxide, interlayer, hydrogen or fixed charge. The insulator has just enough extra anions to take the electrons of the faces' cut bonds. The insulator was melted and quenched between the faces by the learned potential PET-MAD, with every mass set to 25 u, under restraints that keep the channel whole, its back bonds free of anions, the anions apart and the film unpolarised. Then r²SCAN relaxed it for up to about eight steps at one k-point, with the channel's inner planes held, and lined up the two sides by the potentials at their atoms. The insulator's edges are medians over 6 cells of the glass alone, which PET-MAD quenched and r²SCAN relaxed. They are from PBE0 with 1/ε∞ of exact exchange, in one snapshot of PET-MAD's zero-point and 300 K vibrations. The channel's edges are HSE06's at r²SCAN's lattice, with the valence edge raised as spin–orbit coupling raises r²SCAN's. The code is our DFT code, but for the channel's lattice and spin–orbit shift and the glass's ε∞, which are VASP's. The optical permittivity is from r²SCAN in VASP.", "check_against_measurements": {"summary": "This method failed its check, against internal photoemission from one group on 12 channels and photoemission from seven groups on silicon. Between channels, a change in the insulator's conduction edge over the channel's valence edge was 0.68 eV off (root mean square), where 0.5 was allowed and predicting no change gives 0.70. A change of insulator was 0.69 eV off for electrons, against 0.64, and 0.87 for holes, against 0.92. Without silica, both were about twice as far off as predicting no change. Against internal photoemission, the conduction edges of insulators other than silica lay 0.5 eV too low on silicon, on average, and 0.5 eV too high on germanium. Barriers for holes were 0.7 eV too high on average, and Al₂O₃'s and HfO₂'s on silicon 0.9 to 2.3 eV too high. Nine of the alloy channels weren't compared, SiGe among them. The channel's gap, which the barrier for electrons subtracts, is unchecked, as are the density, the permittivity and the bonds.", "properties": {}}, "caveats": ["The potential feels no long-range field, and it sets where the ions near the interface end up, and so the interface's dipole. Melting eight pairs again in r²SCAN moved their mean barriers by up to 0.7 eV, and the standard errors leave that out.", "A stack has a gap if r²SCAN gives it over 0.3 eV at its one k-point. The others are averaged in, and the mean is unsound if they are the majority.", "By our own rule, a cell is partly crystallised if its cations' strongest Bragg peak is over half a perfect crystal's. Glassy ones have 0.15 to 0.4 of it, and some lie between.", "The hybrid's gaps of these glasses can miss those of real films by about 2 eV either way. Silica's is 9.9 eV against a measured 8.9 (Afanas'ev and Stesmans, 2000)."], "percent_of_stacks_with_a_gap": 30.0, "channel_gap_ev": 0.618, "values": {"electron_barrier_ev": null, "hole_barrier_ev": null, "insulator_gap_ev": 5.559, "density_g_cm3": 3.737, "optical_permittivity": 2.69}, "standard_errors_of_sampling": {"electron_barrier_ev": 0.155, "hole_barrier_ev": 0.157, "insulator_gap_ev": 0.043, "density_g_cm3": 0.04, "optical_permittivity": 0.03}, "standard_deviation_between_stacks_ev": 0.463, "with_the_glass_edges_from": {"r2scan": {"electron_barrier_ev": null, "hole_barrier_ev": null}, "hse06": {"electron_barrier_ev": null, "hole_barrier_ev": null}, "dielectric_dependent_pbe0_at_rest": {"electron_barrier_ev": null, "hole_barrier_ev": null}}, "partly_crystallised_but_counted_with_the_rest": {"stacks": "0 of 10", "cells_of_the_glass": "0 of 6"}, "definitions": "The barrier for holes is the channel's valence edge less the insulator's, and that for electrons is the insulator's conduction edge less the channel's. By our own rule, the glass's valence edge passes over one filled level for every 20 anions, which in oxides usually puts it 0.2 to 0.7 eV under the highest, and with nitrogen can put it further. Its conduction edge passes over up to as many empty levels that are spread over fewer than ten atoms.", "notes_on_the_results": {"why_null": "Most of this design's stacks have no gap, so charge can cross their interfaces and pin the line-up. The mean barriers are left null, as are those of each stack with no gap."}, "run_times": ["r²SCAN and HSE06 on the channel's crystal in our DFT code (8 atoms): 44 s on 16 vCPUs (Intel Xeon).", "melt, quench and vibrations of the glass with PET-MAD, 6 runs (114 atoms): 2,376 to 2,597 s each on 4 vCPUs (AMD EPYC).", "r²SCAN relaxation of the glass in our DFT code, 6 runs (114 atoms): 171 to 1,532 s each on 16 vCPUs (AMD EPYC, Intel Xeon).", "levels of the glass in our DFT code, once with HSE06 and twice with dielectric-dependent PBE0, 6 runs (114 atoms): 334 to 746 s each on 16 vCPUs (AMD EPYC, Intel Xeon).", "melt and quench of the insulator on the channel with PET-MAD, 10 runs (242 atoms): 698 to 1,727 s each on 16 vCPUs (AMD EPYC, Intel Xeon).", "r²SCAN relaxation of the stack in our DFT code, 10 runs (242 atoms): 333 to 1,221 s each on 16 vCPUs (AMD EPYC, Intel Xeon)."]}